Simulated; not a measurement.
{"formula": "C7H10N6O8", "space_group": "C2/c", "property": "band gap", "method": {"name": "HSE06, without phonons or spin–orbit coupling, but for the values that name the coupling", "program": "dft", "known_error": "In our tests on crystals of molecules or rare-gas atoms, HSE06's gap was 2 to 4.6 eV narrower than our G₀W₀'s and 3.8 narrower than one measured band gap, though 0.3 above one edge of absorption."}, "notes": ["HSE06's band edges were sought on its k-mesh, at points where the ground state's bands lie at or near their edges, and where its own levels pointed to a narrower gap. So a place that symmetry doesn't fix is usually taken from those bands, and is only rough.", "Coordinates of k are in the reciprocal axes of the conventional cell."], "values": {"band_gap_eV": 4.97, "gap_type": "indirect, but nearly direct", "valence_top_at": "near k = (0.33, 0.33, −0.33)", "conduction_bottom_at": "Γ", "least_direct_gap_eV": 4.99, "least_direct_gap_at": "zone-boundary point k = (1, 0, 0)", "band_gap_with_spin_orbit_eV": 4.97}, "structure": {"cell": {"a": 20.55, "b": 8.388, "c": 6.565, "beta": 107.25}, "sites": [["C", "4e", 0, 0.1609, 0.25], ["C", "8f", 0.0531, 0.4084, 0.3686], ["C", "8f", 0.1607, 0.0948, 0.0641], ["C", "8f", 0.2249, 0.1873, 0.1889], ["H", "8f", 0.0413, 0.0573, 0.8463], ["H", "8f", 0.0978, 0.1807, 0.4466], ["H", "8f", 0.1075, 0.3948, 0.9848], ["H", "8f", 0.1475, 0.425, 0.5853], ["H", "8f", 0.256, 0.3735, 0.354], ["O", "8f", 0.1061, 0.1701, 0.9987], ["O", "8f", 0.1694, 0.0515, 0.5361], ["O", "8f", 0.2117, 0.3151, 0.2829], ["O", "8f", 0.2185, 0.3582, 0.8075], ["N", "4e", 0, 0.0055, 0.25], ["N", "4e", 0, 0.4901, 0.25], ["N", "8f", 0.0535, 0.2441, 0.3732], ["N", "8f", 0.1071, 0.4834, 0.4857]], "relaxed_in": "r²SCAN+rVV10", "starting_structure": "a measured one from the Crystallography Open Database"}, "ground_state": {"method": "r²SCAN+rVV10", "program": "dft", "energy_above_hull_meV_per_atom": 73, "band_gap_eV": 3.67, "magnetic_order": "none"}, "notes_on_the_results": {"notes": ["Spin–orbit coupling doesn't change the gap in r²SCAN on this structure, and so is taken not to change HSE06's.", "The remaining notes are on the crystal's structure and ground state.", "Its volume ends 5% smaller than in the measured structure from which it began. The calculation leaves out thermal and zero-point expansion."]}, "run_times": {"this_property": ["HSE06 single point with band energies (62 atoms, 9 k-points, bands at 5 k-points): 33 s on 16 vCPUs (Intel Xeon).", "r²SCAN single point, 2 runs (62 atoms): 10 s (24 k-points) and 28 s (75 k-points) on 16 vCPUs (Intel Xeon).", "r²SCAN single point with band energies, 2 runs (62 atoms, 24 k-points): 23 s (bands at 23 k-points) and 34 s (bands at 62 k-points) on 16 vCPUs (Intel Xeon).", "r²SCAN+SOC single point with band energies (62 atoms, 24 k-points, with a search for the band edges over many further k-points): 37 s on 16 vCPUs (Intel Xeon).", "Together these used 44 vCPU-minutes.", "Of these, the runs added for a study of the band edges with spin–orbit coupling (methods run: r²SCAN, r²SCAN+SOC) used 35 vCPU-minutes.", "A calculation may also rest on runs that weren't added for it."]}}